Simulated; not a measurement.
{"series": "MoO2Br2* + BH2* → MoO2Br* + BH2Br*, on the clean faces of conductors", "what_changes": "the face", "about": "These values are gathered from the members' own records, and the series may have further members that aren't given here. A pair of members is compared in the methods that have both. The methods disagree on it if two put it in opposite orders, each by more than any stated margin, and it's otherwise too close to tell if one is within that margin. Signs are counted likewise. A percentage is null where the mean size is within the margin. Agreement between methods doesn't show that they're right.", "quantities": [{"quantity": "the reaction's energy, in eV", "methods_and_checks": ["Plane-wave PAW DFT. rev-vdW-DF2 made the structures and vibrations, from starts that learned potentials proposed, and r²SCAN+rVV10, optB88-vdW and RPBE are single points on those structures. optB88-vdW is close kin to rev-vdW-DF2, so their agreement shows little, and RPBE has no dispersion, so it binds large fragments too weakly. A star marks what is adsorbed. Each fragment is alone in its cell on a clean face, where a film that grows is crowded and rough. Energies are electronic, with no zero-point energy unless they say so. Against 9 binding energies of H, O and small molecules on Ru, Rh and Ir, derived from measurements, the mean absolute error was 0.33 eV (29% of the mean size) in rev-vdW-DF2, 0.49 (43%) in r²SCAN+rVV10, 0.33 (29%) in optB88-vdW and 0.29 (25%) in RPBE. In rev-vdW-DF2, all of them were too strong. RPBE's error is mostly that of NH₃ and two alkanes, which it binds too weakly or not at all. In rev-vdW-DF2, 7 differences between them of over 0.2 eV (0.61 on average) were 25% off, and 100% had the right sign. So rev-vdW-DF2 missed our pass mark (0.2 eV and 25%, with differences under 50% off and 85% right in sign). Trends between faces are barely tested. No measured case had a halogen, a precursor or a large ligand, or was on Mo or a compound. In all 26 whole reactions that were checked against tabulated enthalpies (of metal halides, carbonyls and RuO₄), all four methods put the way from the gaseous precursor to the film too far uphill, by a mean 1.6 to 1.9 eV a molecule (47% to 57% of the mean size). Their spread doesn't show this error, and how it's shared among the steps is unknown."], "members": [{"member": "Mo(110)", "rev-vdW-DF2": 0.84, "r²SCAN+rVV10": 0.93, "optB88-vdW": 0.79, "RPBE": 0.64}, {"member": "Mo(321)", "rev-vdW-DF2": 0.9, "r²SCAN+rVV10": 1.09, "optB88-vdW": 0.88, "RPBE": 1.01}], "agreement": {"margin": 0.05, "all methods but RPBE": {"on_each_member's_sign": {"agree": 2, "disagree": 0}, "on_each_pair's_order": {"agree": 1, "disagree": 0}}, "all methods": {"on_each_member's_sign": {"agree": 2, "disagree": 0}, "on_each_pair's_order": {"agree": 1, "disagree": 0}}, "r²SCAN+rVV10 against rev-vdW-DF2": {"on_each_member's_sign": {"agree": 2, "disagree": 0}, "on_each_pair's_order": {"agree": 1, "disagree": 0}, "mean_difference": 0.14, "mean_absolute_difference_as_percent_of_the_mean_size": 16.1, "mean_absolute_difference_in_changes_between_members_as_percent_of_their_mean_size": 166.7}, "optB88-vdW against rev-vdW-DF2": {"on_each_member's_sign": {"agree": 2, "disagree": 0}, "on_each_pair's_order": {"agree": 1, "disagree": 0}, "mean_difference": -0.035, "mean_absolute_difference_as_percent_of_the_mean_size": 4.0, "mean_absolute_difference_in_changes_between_members_as_percent_of_their_mean_size": 50.0}, "RPBE against rev-vdW-DF2": {"on_each_member's_sign": {"agree": 2, "disagree": 0}, "on_each_pair's_order": {"agree": 1, "disagree": 0}, "mean_difference": -0.045, "mean_absolute_difference_as_percent_of_the_mean_size": 17.8, "mean_absolute_difference_in_changes_between_members_as_percent_of_their_mean_size": 516.7}}}, {"quantity": "the barrier, as the rise from the reactants to the highest of them, the top and the products, in eV", "methods_and_checks": ["Plane-wave PAW DFT. rev-vdW-DF2 made the structures and vibrations, from starts that learned potentials proposed, and r²SCAN+rVV10, optB88-vdW and RPBE are single points on those structures. optB88-vdW is close kin to rev-vdW-DF2, so their agreement shows little, and RPBE has no dispersion, so it binds large fragments too weakly. A star marks what is adsorbed. Each fragment is alone in its cell on a clean face, where a film that grows is crowded and rough. Energies are electronic, with no zero-point energy unless they say so. Against 15 barriers of small molecules on Ru, Rh, Ir and NiAl, derived from measurements (three are those of functionals that match molecular beams, one of them RPBE), the mean absolute error was 0.41 eV (46% of the mean size) in rev-vdW-DF2, 0.50 (55%) in r²SCAN+rVV10, 0.35 (39%) in optB88-vdW and 0.16 (18%) in RPBE. On average rev-vdW-DF2 put the 7 from the gas 0.56 eV (77%) too low, the 5 splittings on the surface 0.29 eV (31%) too low and the 3 recombinations 0.28 eV (22%) too high. In rev-vdW-DF2, 29 differences between them of over 0.2 eV (0.87 on average) were 58% off, and 86% had the right sign. So rev-vdW-DF2 missed our pass mark (0.2 eV and 25%, with differences under 50% off and 85% right in sign). RPBE met it. Trends between faces are barely tested. No measured case had a halogen, a precursor or a large ligand, or was on Mo or a silicide. In all 26 whole reactions that were checked against tabulated enthalpies (of metal halides, carbonyls and RuO₄), all four methods put the way from the gaseous precursor to the film too far uphill, by a mean 1.6 to 1.9 eV a molecule (47% to 57% of the mean size). Their spread doesn't show this error, and how it's shared among the steps is unknown."], "members": [{"member": "Mo(110)", "rev-vdW-DF2": 1.07, "r²SCAN+rVV10": 1.11, "optB88-vdW": 1.04, "RPBE": 1.03}, {"member": "Mo(111)", "note": "On the lowest proposed path DFT couldn't converge this step's saddle, so the barrier is only an estimate, which may be too high or too low. ", "rev-vdW-DF2": 1.57, "r²SCAN+rVV10": 1.75, "optB88-vdW": 1.57, "RPBE": 1.47}], "agreement": {"margin": 0.05, "all methods but RPBE": {"on_each_member's_sign": {"agree": 2, "disagree": 0}, "on_each_pair's_order": {"agree": 1, "disagree": 0}}, "all methods": {"on_each_member's_sign": {"agree": 2, "disagree": 0}, "on_each_pair's_order": {"agree": 1, "disagree": 0}}, "r²SCAN+rVV10 against rev-vdW-DF2": {"on_each_member's_sign": {"agree": 2, "disagree": 0}, "on_each_pair's_order": {"agree": 1, "disagree": 0}, "mean_difference": 0.11, "mean_absolute_difference_as_percent_of_the_mean_size": 8.3, "mean_absolute_difference_in_changes_between_members_as_percent_of_their_mean_size": 28.0}, "optB88-vdW against rev-vdW-DF2": {"on_each_member's_sign": {"agree": 2, "disagree": 0}, "on_each_pair's_order": {"agree": 1, "disagree": 0}, "mean_difference": -0.015, "mean_absolute_difference_as_percent_of_the_mean_size": 1.1, "mean_absolute_difference_in_changes_between_members_as_percent_of_their_mean_size": 6.0}, "RPBE against rev-vdW-DF2": {"on_each_member's_sign": {"agree": 2, "disagree": 0}, "on_each_pair's_order": {"agree": 1, "disagree": 0}, "mean_difference": -0.07, "mean_absolute_difference_as_percent_of_the_mean_size": 5.3, "mean_absolute_difference_in_changes_between_members_as_percent_of_their_mean_size": 12.0}}}]}